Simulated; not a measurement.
{"step": "Ta(CH3O)(NH3)* → Ta(CH3OH)(NH2)*", "face": "ε-TaN(10-11)", "about": "Part of a network of reactions for the thermal atomic layer deposition of TaN on itself. The slab was cut from the crystal at rev-vdW-DF2's lattice (a = 5.210, c = 2.913 Å), and is 9.2 Å thick, with its lowest 58% of atoms held and N outermost. In rev-vdW-DF2 it had the lowest surface energy of 12 endings with the film's own formula, of 4 low-index faces that aren't polar, each in its smallest cell. In rev-vdW-DF2's tests of this slab with Cl, CO and an adatom, a finer k-mesh than the energies' moved an energy of adsorption by up to 0.02 eV (0.7%), a wider cell (where the site was the same) by 0.006 eV (0.3%), and more held layers by 0.03 eV (1.1%), where the percentages are of those energies' mean size. Vibrations are taken on a rigid slab, so by the reduced mass the stretch of a bond to one of its N, other than H's, can be a quarter or more too low. The film is taken to be this form of the crystal, though it may grow in another, or be amorphous.", "method": "Plane-wave PAW DFT in our DFT code. rev-vdW-DF2 made the structures and vibrations, from starts that learned potentials proposed, and r²SCAN+rVV10, optB88-vdW and RPBE are single points on those structures. optB88-vdW is close kin to rev-vdW-DF2, so their agreement shows little, and RPBE has no dispersion, so it binds large fragments too weakly. A star marks what is adsorbed. Each fragment is alone in its cell on a clean face, where a film that grows is crowded and rough. Energies are electronic, with no zero-point energy unless they say so. The slab is Ta48N48, with its lowest 56 atoms held, in a cell of 1.12 nm² by 27.5 Å, with a dipole correction. Its k-mesh is 2×2 shifted for structures and 3×3 shifted for energies, which are extrapolated from a Gaussian smearing of 0.2 eV. Each energy had a search for lower electronic states. rev-vdW-DF2's also tested for a magnet, and the other methods have spin only where it found one. Wavenumbers are with the slab held still, so by the reduced mass the stretch of a bond to one of its atoms is too low, by up to about half where that atom is much the lighter. Reactants and products are each at their lowest found, and apart, from runs that aren't among those timed here. Atoms count as bonded within 1.22 times the sum of their covalent radii plus 0.1 Å, and hollows of different stacking aren't told apart.", "search": "The learned potential PET-MAD began 18 scans and 40 guesses with the bonds half made, and refined the lowest, which it also tried at 24 other places. Another learned potential climbed from 32 copies of the lowest tops. DFT tried 3 of the lowest paths, and a lower one may exist. Moves between sites and conformers are taken to be faster than the step. One calculator jumped between all these structures, which is the likely cause of any warning on its trajectory's energy.", "known_errors": ["Against 15 barriers of small molecules on Ru, Rh, Ir and NiAl, derived from measurements (three are those of functionals that match molecular beams, one of them RPBE), the mean absolute error was 0.41 eV (46% of the mean size) in rev-vdW-DF2, 0.50 (55%) in r²SCAN+rVV10, 0.35 (39%) in optB88-vdW and 0.16 (18%) in RPBE. On average rev-vdW-DF2 put the 7 from the gas 0.56 eV (77%) too low, the 5 splittings on the surface 0.29 eV (31%) too low and the 3 recombinations 0.28 eV (22%) too high. In rev-vdW-DF2, 29 differences between them of over 0.2 eV (0.87 on average) were 58% off, and 86% had the right sign. So rev-vdW-DF2 missed our pass mark (0.2 eV and 25%, with differences under 50% off and 85% right in sign). RPBE met it. Trends between faces are barely tested. No measured case had a halogen, a precursor or a large ligand, or was on Mo or a silicide.", "In all 26 whole reactions that were checked against tabulated enthalpies (of metal halides, carbonyls and RuO₄), all four methods put the way from the gaseous precursor to the film too far uphill, by a mean 1.6 to 1.9 eV a molecule (47% to 57% of the mean size). Their spread doesn't show this error, and how it's shared among the steps is unknown.", "A random 162 steps were searched again on PET-MAD alone, about three times as hard and from another seed. In rev-vdW-DF2 its top was over 0.1 eV lower (about 14% of a typical barrier) in 24, and that much higher in 11. Only 10 of the lower ones were converged saddles that lead to the products, and those were at most 0.5 eV lower.", "As a test of the program alone, VASP made r²SCAN+rVV10 single points on the same structures for 1099 steps of smaller fragments without spin. Its barriers differed from our DFT code's by a mean 0.004 eV (0.6% of their mean size), and by at most 0.03."], "outcome": "The top is a saddle that was converged on DFT's forces, with a negative curvature along its mode. DFT relaxations from its two sides gave the structures before and after it. Those could stop at 0.05 eV/Å, so either may be a shelf and no true minimum.", "top_above_the_reactants_eV": {"r²SCAN+rVV10": 1.17, "optB88-vdW": 1.21, "RPBE": 1.24}, "reaction_energy_eV": {"rev-vdW-DF2": 0.57, "r²SCAN+rVV10": 0.57, "optB88-vdW": 0.61, "RPBE": 0.75, "range": "0.18 eV, 29% of their mean size (0.04 eV without RPBE)", "signs": "agree"}, "rates": {"about": "By transition-state theory, at kT/h over the highest in free energy of the top and the two sides, with no tunnelling, diffusion or count of equivalent paths. Where two fragments meet, a constant is per site, and is to be multiplied by both coverages. The adsorbate's atoms vibrate harmonically on a rigid slab, with imaginary modes and those under 50 cm⁻¹ raised to that, which understates the entropy of what is loosely bound.", "°C": [200, 300, 400], "forward": {"rev-vdW-DF2_zero_point_change_to_the_top_eV": -0.13, "rev-vdW-DF2_prefactor_over_the_top_at_300_°C_per_s": "9.8e+11", "log10_rate_constant_per_s": {"rev-vdW-DF2": [1.1, 3.0, 4.3], "r²SCAN+rVV10": [0.8, 2.8, 4.2], "optB88-vdW": [0.5, 2.5, 3.9], "RPBE": [0.2, 2.2, 3.7], "range": [0.9, 0.8, 0.6], "range_without_RPBE": [0.6, 0.5, 0.4]}}, "backward": {"rev-vdW-DF2_zero_point_change_to_the_top_eV": -0.1, "rev-vdW-DF2_prefactor_over_the_top_at_300_°C_per_s": "7.5e+12", "log10_rate_constant_per_s": {"rev-vdW-DF2": [7.7, 8.6, 9.3], "r²SCAN+rVV10": [7.5, 8.5, 9.1], "optB88-vdW": [7.5, 8.5, 9.2], "RPBE": [8.7, 9.5, 10.0], "range": [1.2, 1.0, 0.9], "range_without_RPBE": [0.2, 0.1, 0.2]}}}, "in_rev-vdW-DF2": {"apart": {"Ta(CH3O)(NH3)*": "Ta to 2 N and 4 Ta", "Ta(CH3OH)(NH2)*": "Ta to 2 N and 4 Ta; N to 1 Ta"}, "along_the_path": {"before": {"parting_N7–H10_Å": 1.03, "forming_O6–H10_Å": 2.87, "bonded": "Ta to 2 N and 4 Ta"}, "top": {"eV_against_the_top_on_the_structures_mesh": 0.0, "parting_N7–H10_Å": 1.41, "forming_O6–H10_Å": 1.17, "bonded": "Ta to 2 N and 4 Ta; N to 1 Ta"}, "after": {"eV_against_the_top_on_the_structures_mesh": -0.58, "parting_N7–H10_Å": 3.87, "forming_O6–H10_Å": 1.0, "bonded": "Ta to 2 N and 4 Ta; N to 1 Ta"}}, "at_the_top": {"bonds_to_the_slab_Å": {"Ta1–N(s)": [2.02, 2.04], "Ta1–Ta(s)": [2.82, 2.85, 3.1, 3.29], "N7–Ta(s)": [2.54]}, "own_bonds_Å": {"Ta1–O6": 2.12, "C2–O6": 1.44, "Ta1–N7": 2.27, "Ta1–H10": 2.17, "O6–H10": 1.17}, "bader_charge_e": 0.78, "bader_charges_e": {"Ta1": 1.41, "C2": 0.48, "O6": -1.16, "N7": -1.3}, "work_function_eV": {"clean": 4.28, "with_it": 3.41}, "d_band_centre_of_the_bonded_atoms_when_clean_eV": 0.95, "largest_move_of_a_slab_atom_Å": 0.2, "wavenumbers_cm-1": "991i 51 75 96 103 124 133 174 176 203 355 422 534 571 690 745 1023 1134 1141 1310 1429 1444 1447 1484 1762 2936 3010 3026 3298 3391", "structure_Å": "Ta1 0.00 0.00 0.97; C2 1.17 -0.50 4.00; H3 2.18 -0.13 3.81; H4 0.86 -0.25 5.02; H5 1.16 -1.59 3.86; O6 0.24 0.09 3.07; N7 0.38 2.12 1.68; H8 -0.35 2.81 1.89; H9 1.30 2.58 1.74; H10 0.41 1.20 2.74; Ta(s) -1.74 0.19 -1.28; Ta(s) 0.26 -2.49 -0.87; Ta(s) 0.25 2.77 -0.78; N(s) 0.33 0.71 -0.91; Ta(s) 2.41 0.05 -0.50; N(s) -1.22 -1.40 0.17"}}, "run_times": ["a search for a fragment's poses with the learned potential PET-MAD (106 atoms): 935 s on 16 vCPUs (Intel Xeon).", "a search for a step's saddles with the learned potential PET-MAD (106 atoms): 1,282 s on 16 vCPUs (AMD EPYC).", "rev-vdW-DF2 search for a saddle and its ends in our DFT code, with the learned potential PET-MAD choosing the steps, 2 runs (106 atoms): 3,380 to 6,496 s each on 16 vCPUs (Intel Xeon).", "rev-vdW-DF2 relaxation of a slab in our DFT code (96 atoms): 72 s on 16 vCPUs (AMD EPYC).", "rev-vdW-DF2 single point on a slab in our DFT code, with a search for lower electronic states, 3 runs (96 to 106 atoms): 88 to 674 s each on 16 vCPUs (AMD EPYC, Intel Xeon).", "r²SCAN+rVV10 single point on a slab in our DFT code, with a search for lower electronic states, 2 runs (96 to 106 atoms): 280 to 456 s each on 16 vCPUs (AMD EPYC, Intel Xeon).", "optB88-vdW single point on a slab in our DFT code, with a search for lower electronic states, 2 runs (96 to 106 atoms): 127 to 174 s each on 16 vCPUs (AMD EPYC, Intel Xeon).", "RPBE single point on a slab in our DFT code, with a search for lower electronic states, 2 runs (96 to 106 atoms): 103 to 107 s each on 16 vCPUs (AMD EPYC, Intel Xeon).", "searches for saddles and their ends with a learned potential, and not DFT (106 atoms): 13 s on one shared H100.", "rev-vdW-DF2 force constants of an adsorbate by finite differences in our DFT code, 2 runs (106 atoms): 912 to 1,237 s each on 16 vCPUs (AMD EPYC)."]}